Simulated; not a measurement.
{"formula": "GdPdHg", "space_group": "P-62m", "property": "Bader charges", "method": {"name": "r²SCAN, with Bader's analysis of the density", "program": "our DFT code", "known_error": "In our tests on over 100 crystals, our DFT code's and VASP's mean charges of an element differed by 0.01 e in the median, and by about 0.3 e at most, in perchlorates, where our DFT code's match a calculation with all the electrons."}, "notes": ["Sites are numbered by element in the order of the structure's list, and are given only where an element's atoms differ by 0.05 e or more.", "A Bader charge is not an oxidation state: in a salt it's usually smaller, and in an alloy it also counts how the atoms share the space.", "Our own script averages the atoms' charges, and gives any maximum of the density on a bond between two like atoms of a non-metal or metalloid to those atoms.", "Electrons between the atoms, as in an electride, count as an atom's unless the density has a maximum there.", "The values leave out spin–orbit coupling.", "The remaining notes are on the crystal's structure and ground state.", "r²SCAN can choose the wrong magnetic order in a metal."], "structure": {"cell": {"a": 7.707, "c": 3.82}, "sites": [["Gd", "3f", 0.3971, 0, 0], ["Pd", "1a", 0, 0, 0], ["Pd", "2d", "1/3", "2/3", 0.5], ["Hg", "3g", 0.732, 0, 0.5]], "relaxed_in": "r²SCAN", "starting_structure": "a calculated one from the Open Quantum Materials Database"}, "values": {"mean_charges_e": {"Gd": 1.59, "Pd": -0.96, "Hg": -0.64}, "charges_of_unlike_sites_e": {"Pd1": -0.58, "Pd2": -1.14}, "mean_basin_volumes_Å3": {"Gd": 18.0, "Pd": 22.6, "Hg": 25.0}}, "ground_state": {"method": "r²SCAN", "program": "our DFT code", "energy_above_hull_meV_per_atom": 0, "magnetic_order": "ferromagnetic"}, "run_times": {"this_property": ["Our DFT code, r²SCAN single point with Bader charges (9 atoms, 1,024 k-points, spin-polarised): 1.9 min on 16 vCPUs (AMD EPYC)."]}}